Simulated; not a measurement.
{"formula": "CaCuO2", "space_group": "P4/mmm", "property": "a calculation that gave no result", "of": {"calculation": "a search for hops in a learned potential", "settings": {"ion": "Ca", "by": "interstitial"}}, "method": {"name": "a search for hops in a learned potential, for the crystal as relaxed in r²SCAN", "program": "UPET 0.3.1, and the DFT code"}, "notes": ["The remaining notes are on the crystal's structure and ground state.", "A non-collinear magnetic order, of which none was calculated, may be lower.", "r²SCAN can choose the wrong magnetic order, or give one to a crystal that really has none."], "caution": "The crystal's structure or ground state is in some doubt; see the notes after the results.", "structure": {"cell": {"a": 3.837, "c": 3.162}, "sites": [["Ca", "1a", 0, 0, 0], ["Cu", "1d", 0.5, 0.5, 0.5], ["O", "2e", 0, 0.5, 0.5]], "relaxed_in": "r²SCAN", "starting_structure": "a calculated one from the Materials Project"}, "ground_state": {"method": "r²SCAN", "program": "dft", "energy_above_hull_meV_per_atom": 8, "magnetic_order": "antiferromagnetic"}, "notes_on_the_results": {"notes": ["No barrier is given for interstitial Ca, since the search in the learned potential failed to reach the saddle of a hop that may decide the barrier. So DFT had no sound path to calculate. The search ran in the learned potential PET-OMat, in a supercell of 64 atoms that repeats every 9.9 Å, with the crystal's lattice held. The interstitial and its saddles were then relaxed again in a cell of 256 atoms (15.3 Å), whose energies are given. The potential has no notion of charge. The interstitial is at (0.50, 0.50, 0.00), with 2 Cu at 2.39 Å and 8 O at 2.45 Å. Energies are counted from the interstitial's lowest form. The lowest hops are one in which 2 atoms move together, by 2.71 and 2.71 Å, with its saddle at 1.71 eV; another in which 2 atoms move together, by 2.71 and 2.71 Å, at 1.82 eV (2.24 in the smaller cell); one of 3.84 Å along a, at 1.82 eV (2.24 in the smaller cell); one of 4.97 Å along ⟨101⟩, at 1.83 eV (2.24 in the smaller cell). Of 7 candidate hops, 4 were followed to a saddle. As the potential relaxes them, without DFT, the hops that it followed to a saddle cross the crystal in the ab plane at 1.71 eV, which is at best an upper limit. That figure doesn't count as a value. Halfway along, and roughly relaxed by the potential in the smaller cell, one hop whose saddle wasn't reached lies at 0.19 eV. The search broke down there, so that is no result. Its band had its highest image at 16.52 eV when given up, which is no result either. Every barrier, place, length and energy here, but the perfect crystal's, comes from structures that the learned potential relaxed and DFT didn't. Fixed settings of the search for hops, unless a run says otherwise: BFGS relaxes the defect's forms to 0.015 eV/Å or for 150 steps, whichever comes first. Each hop is first relaxed halfway along, in up to 5 of the roomiest ways past the atoms in between. Only hops that may bear on a barrier, and a few more, get a band, by one of those ways. Another way gets one only if its middle lies below that band's top, so a lower way can be missed. A band starts with 5 to 9 images between its ends, and has springs of 1 eV/Å² and the improved tangent. FIRE moves it to 0.3 eV/Å or for 25 steps, and then, with its top image climbing and looser limits for the others, to 0.04 eV/Å or for 80 steps. A band that passes a resting place is split there. A top image that hasn't settled is then moved on its own, by BFGS. A hop is given up if its ends relax to other places, if over 0.12 eV/Å is left on its top image, or if an atom jumps over 2.2 Å between images. In a larger cell BFGS relaxes each form and saddle to 0.01 eV/Å or for 110 steps, with a saddle kept from moving along its band. Any band still running 120 minutes into the search is stopped, and so is any relaxation at 180 minutes. Within one search, any second potential only recalculates the energies, with no atom moved, and its figures aren't given here.", "The remaining notes are on the crystal's structure and ground state.", "Learned potentials relaxed some other structures of this formula and put them higher, and DFT didn't calculate them, so one may still be lower.", "Without a U, the gap in r²SCAN of a compound with moments on an open d shell can be several times too narrow."]}, "run_times": {"this_calculation": ["The learned potential PET-OMat, relaxations and nudged elastic bands for an interstitial's hops, then single points of the smaller cell in MACE-MPA-0 (65 atoms, at least 4 paths, minima and saddles relaxed again with 257 atoms): 12 min on 16 vCPUs (AMD EPYC)."]}}